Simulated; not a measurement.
{"material": "amorphous B₀.₅Ba₀.₅O₀.₉₁N₀.₂₃ on GaN", "family": "amorphous insulators on GaN and silicon carbide", "design": {"channel": "GaN", "host": "Ba", "guest": "B", "share": 0.5, "nitrogen": 0.2}, "what": "one periodic stack of amorphous B₀.₅Ba₀.₅O₀.₉₁N₀.₂₃ and GaN(0001), with two interfaces", "formula": "Ba28Ga120B28H18N134O58", "method": "Quenched from the melt with the learned potential PET-MAD, and partly relaxed in r²SCAN with the channel's inner planes held. The barriers use this stack's line-up, HSE06 edges for the channel, and dielectric-dependent PBE0 edges for the vibrating glass. The channel is two mirrored halves, whose backs are capped with hydrogen and face each other across a gap.", "check_against_measurements": {"summary": "Barriers for holes were compared with 18 photoemission values from three groups, mostly of simple oxides on GaN. A change of insulator within one group's values was 0.63 eV off, against 1.03 eV for predicting no change, but among the metal oxides alone it was hardly better than predicting no change. Barriers for electrons failed the same check (1.6 eV off, no better than no change), and oxynitrides, the interface's own dipole and the other properties are unchecked.", "properties": {"barrier for holes": {"bar": "missed, with an error in a change of 0.63 eV, where 0.5 was allowed and predicting no change gives 1.03", "least_change_taken_as_resolved": "0.65 eV"}}, "failed": {"barrier for electrons": "an error in a change of 1.63 eV, against a bar of 0.50 and 1.60 for predicting no change"}}, "known_limit": "Against 12 measured cases on GaN and SiC, ten of this method's conduction edges were within about 0.8 eV, as often high as low. MgO's was about 3 eV too low, and that of an oxide of Al and Ti 1.5 eV too high. So a change in the barrier for electrons between insulators was no better than predicting none.", "caveats": ["By our own rule, a cell is partly crystallised if its cations' strongest Bragg peak is over half a perfect crystal's. Glassy ones have 0.15 to 0.4 of it, and some lie between.", "The hybrid's gaps of these glasses can miss those of real films by about 2 eV either way. Silica's is 9.9 eV against a measured 8.9 (Afanas'ev and Stesmans, 2000), and MgO's barriers on GaN are 2.3 eV for holes and 0.1 for electrons, against a measured 1.2 and 2.8 (Supardan and colleagues, 2019)."], "quench_ps": 13.8, "partly_crystallised": false, "strongest_bragg_peak_of_the_cations": 0.232, "barriers_ev": {"electrons": 2.173, "holes": -0.007}, "r2scan_gap_at_one_k_point_ev": 1.056, "largest_force_left_ev_angstrom": 0.302, "structure_from_learned_potential": {"lattice_angstrom": [[9.567, 5.524, 0.0], [-9.567, 5.524, 0.0], [0.0, 0.0, 52.09]], "sites_fractional": [["Ga", 0.9966, 0.4956, 0.5378], ["Ga", 0.1806, 0.8392, 0.539], ["Ga", 0.0033, 0.0017, 0.538], ["Ga", 0.1618, 0.3385, 0.5386], ["Ga", 0.336, 0.6697, 0.5304], ["Ga", 0.3379, 0.1772, 0.5397], ["Ga", 0.4994, 0.4959, 0.5388], ["Ga", 0.6657, 0.8306, 0.5381], ["Ga", 0.5015, 0.0081, 0.5378], ["Ga", 0.6802, 0.3457, 0.5428], ["Ga", 0.8401, 0.6771, 0.5386], ["Ga", 0.8262, 0.1603, 0.5392], ["N", 0.1666, 0.6663, 0.5259], ["N", 0.3368, 0.0102, 0.5264], ["N", 0.1682, 0.1733, 0.5273], ["N", 0.334, 0.5003, 0.526], ["N", 0.502, 0.8376, 0.5247], ["N", 0.5086, 0.336, 0.527], ["N", 0.6648, 0.6647, 0.527], ["N", 0.8333, 0.9972, 0.5263], ["N", 0.6689, 0.174, 0.5267], ["N", 0.8385, 0.5107, 0.5261], ["N", 0.0122, 0.8386, 0.5266], ["N", 0.9927, 0.326, 0.5256], ["Ga", 0.164, 0.6665, 0.4879], ["Ga", 0.3338, 0.0019, 0.4888], ["Ga", 0.1672, 0.1673, 0.4892], ["Ga", 0.3335, 0.4977, 0.4878], ["Ga", 0.5025, 0.836, 0.4874], ["Ga", 0.5022, 0.333, 0.4895], ["Ga", 0.6664, 0.6661, 0.489], ["Ga", 0.8337, 0.0004, 0.4888], ["Ga", 0.6678, 0.1692, 0.4893], ["Ga", 0.8326, 0.5006, 0.4891], ["Ga", 0.0015, 0.8337, 0.4889], ["Ga", 0.9984, 0.3316, 0.4885], ["N", 0.0, 0.5, 0.4765], ["N", 0.1667, 0.8333, 0.4765], ["N", 0.0, 0.0, 0.4765], ["N", 0.1667, 0.3333, 0.4765], ["N", 0.3333, 0.6667, 0.4765], ["N", 0.3333, 0.1667, 0.4765], ["N", 0.5, 0.5, 0.4765], ["N", 0.6667, 0.8333, 0.4765], ["N", 0.5, 0.0, 0.4765], ["N", 0.6667, 0.3333, 0.4765], ["N", 0.8333, 0.6667, 0.4765], ["N", 0.8333, 0.1667, 0.4765], ["Ga", 0.0, 0.5, 0.4389], ["Ga", 0.1667, 0.8333, 0.4389], ["Ga", 0.0, 0.0, 0.4389], ["Ga", 0.1667, 0.3333, 0.4389], ["Ga", 0.3333, 0.6667, 0.4389], ["Ga", 0.3333, 0.1667, 0.4389], ["Ga", 0.5, 0.5, 0.4389], ["Ga", 0.6667, 0.8333, 0.4389], ["Ga", 0.5, 0.0, 0.4389], ["Ga", 0.6667, 0.3333, 0.4389], ["Ga", 0.8333, 0.6667, 0.4389], ["Ga", 0.8333, 0.1667, 0.4389], ["N", 0.1667, 0.6667, 0.4266], ["N", 0.3333, 1.0, 0.4266], ["N", 0.1667, 0.1667, 0.4266], ["N", 0.3333, 0.5, 0.4266], ["N", 0.5, 0.8333, 0.4266], ["N", 0.5, 0.3333, 0.4266], ["N", 0.6667, 0.6667, 0.4266], ["N", 0.8333, 1.0, 0.4266], ["N", 0.6667, 0.1667, 0.4266], ["N", 0.8333, 0.5, 0.4266], ["N", 0.0, 0.8333, 0.4266], ["N", 1.0, 0.3333, 0.4266], ["Ga", 0.1667, 0.6667, 0.3891], ["Ga", 0.3333, 1.0, 0.3891], ["Ga", 0.1667, 0.1667, 0.3891], ["Ga", 0.3333, 0.5, 0.3891], ["Ga", 0.5, 0.8333, 0.3891], ["Ga", 0.5, 0.3333, 0.3891], ["Ga", 0.6667, 0.6667, 0.3891], ["Ga", 0.8333, 1.0, 0.3891], ["Ga", 0.6667, 0.1667, 0.3891], ["Ga", 0.8333, 0.5, 0.3891], ["Ga", 0.0, 0.8333, 0.3891], ["Ga", 1.0, 0.3333, 0.3891], ["N", 0.0, 0.5, 0.3768], ["N", 0.1667, 0.8333, 0.3768], ["N", 0.0, 0.0, 0.3768], ["N", 0.1667, 0.3333, 0.3768], ["N", 0.3333, 0.6667, 0.3768], ["N", 0.3333, 0.1667, 0.3768], ["N", 0.5, 0.5, 0.3768], ["N", 0.6667, 0.8333, 0.3768], ["N", 0.5, 0.0, 0.3768], ["N", 0.6667, 0.3333, 0.3768], ["N", 0.8333, 0.6667, 0.3768], ["N", 0.8333, 0.1667, 0.3768], ["Ga", 0.0, 0.5, 0.3392], ["Ga", 0.1667, 0.8333, 0.3392], ["Ga", 0.0, 0.0, 0.3392], ["Ga", 0.1667, 0.3333, 0.3392], ["Ga", 0.3333, 0.6667, 0.3392], ["Ga", 0.3333, 0.1667, 0.3392], ["Ga", 0.5, 0.5, 0.3392], ["Ga", 0.6667, 0.8333, 0.3392], ["Ga", 0.5, 0.0, 0.3392], ["Ga", 0.6667, 0.3333, 0.3392], ["Ga", 0.8333, 0.6667, 0.3392], ["Ga", 0.8333, 0.1667, 0.3392], ["N", 0.1667, 0.6667, 0.3269], ["N", 0.3333, 1.0, 0.3269], ["N", 0.1667, 0.1667, 0.3269], ["N", 0.3333, 0.5, 0.3269], ["N", 0.5, 0.8333, 0.3269], ["N", 0.5, 0.3333, 0.3269], ["N", 0.6667, 0.6667, 0.3269], ["N", 0.8333, 1.0, 0.3269], ["N", 0.6667, 0.1667, 0.3269], ["N", 0.8333, 0.5, 0.3269], ["N", 0.0, 0.8333, 0.3269], ["N", 1.0, 0.3333, 0.3269], ["H", 0.3333, 1.0, 0.3073], ["H", 0.1667, 0.1667, 0.3073], ["H", 0.3333, 0.5, 0.3073], ["H", 0.5, 0.8333, 0.3073], ["H", 0.6667, 0.6667, 0.3073], ["H", 0.6667, 0.1667, 0.3073], ["H", 0.8333, 0.5, 0.3073], ["H", 0.0, 0.8333, 0.3073], ["H", 1.0, 0.3333, 0.3073], ["Ga", 0.9956, 0.4969, 0.9972], ["Ga", 0.1699, 0.8337, 0.0005], ["Ga", 0.0052, 0.0055, 0.9993], ["Ga", 0.1637, 0.3263, 0.0014], ["Ga", 0.3281, 0.6622, 0.0007], ["Ga", 0.3448, 0.1748, 0.0014], ["Ga", 0.5009, 0.4971, 0.0012], ["Ga", 0.6674, 0.8351, 0.9998], ["Ga", 0.5066, 0.9936, 0.9987], ["Ga", 0.6819, 0.3274, 0.0018], ["Ga", 0.8388, 0.6642, 0.0009], ["Ga", 0.8279, 0.1826, 0.0001], ["N", 0.164, 0.6652, 0.0131], ["N", 0.3397, 0.0017, 0.0103], ["N", 0.1737, 0.1658, 0.0132], ["N", 0.3323, 0.4965, 0.0119], ["N", 0.4971, 0.826, 0.0122], ["N", 0.5143, 0.3375, 0.0128], ["N", 0.6703, 0.6684, 0.011], ["N", 0.8359, 0.0088, 0.01], ["N", 0.6566, 0.1538, 0.0153], ["N", 0.8378, 0.501, 0.0135], ["N", 0.0027, 0.8369, 0.0113], ["N", 0.003, 0.3374, 0.0122], ["Ga", 0.1654, 0.6656, 0.0499], ["Ga", 0.3351, 0.0001, 0.0492], ["Ga", 0.1674, 0.1664, 0.0503], ["Ga", 0.3329, 0.4999, 0.0499], ["Ga", 0.4994, 0.8329, 0.0497], ["Ga", 0.5025, 0.3339, 0.0502], ["Ga", 0.6674, 0.6672, 0.0495], ["Ga", 0.8339, 0.002, 0.0489], ["Ga", 0.6652, 0.1646, 0.0513], ["Ga", 0.8348, 0.5001, 0.0503], ["Ga", 0.0008, 0.8341, 0.0495], ["Ga", 0.0002, 0.3349, 0.0497], ["N", 0.0, 0.5, 0.0621], ["N", 0.1667, 0.8333, 0.0621], ["N", 0.0, 0.0, 0.0621], ["N", 0.1667, 0.3333, 0.0621], ["N", 0.3333, 0.6667, 0.0621], ["N", 0.3333, 0.1667, 0.0621], ["N", 0.5, 0.5, 0.0621], ["N", 0.6667, 0.8333, 0.0621], ["N", 0.5, 0.0, 0.0621], ["N", 0.6667, 0.3333, 0.0621], ["N", 0.8333, 0.6667, 0.0621], ["N", 0.8333, 0.1667, 0.0621], ["Ga", 0.0, 0.5, 0.0997], ["Ga", 0.1667, 0.8333, 0.0997], ["Ga", 0.0, 0.0, 0.0997], ["Ga", 0.1667, 0.3333, 0.0997], ["Ga", 0.3333, 0.6667, 0.0997], ["Ga", 0.3333, 0.1667, 0.0997], ["Ga", 0.5, 0.5, 0.0997], ["Ga", 0.6667, 0.8333, 0.0997], ["Ga", 0.5, 0.0, 0.0997], ["Ga", 0.6667, 0.3333, 0.0997], ["Ga", 0.8333, 0.6667, 0.0997], ["Ga", 0.8333, 0.1667, 0.0997], ["N", 0.1667, 0.6667, 0.112], ["N", 0.3333, 1.0, 0.112], ["N", 0.1667, 0.1667, 0.112], ["N", 0.3333, 0.5, 0.112], ["N", 0.5, 0.8333, 0.112], ["N", 0.5, 0.3333, 0.112], ["N", 0.6667, 0.6667, 0.112], ["N", 0.8333, 1.0, 0.112], ["N", 0.6667, 0.1667, 0.112], ["N", 0.8333, 0.5, 0.112], ["N", 0.0, 0.8333, 0.112], ["N", 1.0, 0.3333, 0.112], ["Ga", 0.1667, 0.6667, 0.1496], ["Ga", 0.3333, 1.0, 0.1496], ["Ga", 0.1667, 0.1667, 0.1496], ["Ga", 0.3333, 0.5, 0.1496], ["Ga", 0.5, 0.8333, 0.1496], ["Ga", 0.5, 0.3333, 0.1496], ["Ga", 0.6667, 0.6667, 0.1496], ["Ga", 0.8333, 1.0, 0.1496], ["Ga", 0.6667, 0.1667, 0.1496], ["Ga", 0.8333, 0.5, 0.1496], ["Ga", 0.0, 0.8333, 0.1496], ["Ga", 1.0, 0.3333, 0.1496], ["N", 0.0, 0.5, 0.1619], ["N", 0.1667, 0.8333, 0.1619], ["N", 0.0, 0.0, 0.1619], ["N", 0.1667, 0.3333, 0.1619], ["N", 0.3333, 0.6667, 0.1619], ["N", 0.3333, 0.1667, 0.1619], ["N", 0.5, 0.5, 0.1619], ["N", 0.6667, 0.8333, 0.1619], ["N", 0.5, 0.0, 0.1619], ["N", 0.6667, 0.3333, 0.1619], ["N", 0.8333, 0.6667, 0.1619], ["N", 0.8333, 0.1667, 0.1619], ["Ga", 0.0, 0.5, 0.1994], ["Ga", 0.1667, 0.8333, 0.1994], ["Ga", 0.0, 0.0, 0.1994], ["Ga", 0.1667, 0.3333, 0.1994], ["Ga", 0.3333, 0.6667, 0.1994], ["Ga", 0.3333, 0.1667, 0.1994], ["Ga", 0.5, 0.5, 0.1994], ["Ga", 0.6667, 0.8333, 0.1994], ["Ga", 0.5, 0.0, 0.1994], ["Ga", 0.6667, 0.3333, 0.1994], ["Ga", 0.8333, 0.6667, 0.1994], ["Ga", 0.8333, 0.1667, 0.1994], ["N", 0.1667, 0.6667, 0.2117], ["N", 0.3333, 1.0, 0.2117], ["N", 0.1667, 0.1667, 0.2117], ["N", 0.3333, 0.5, 0.2117], ["N", 0.5, 0.8333, 0.2117], ["N", 0.5, 0.3333, 0.2117], ["N", 0.6667, 0.6667, 0.2117], ["N", 0.8333, 1.0, 0.2117], ["N", 0.6667, 0.1667, 0.2117], ["N", 0.8333, 0.5, 0.2117], ["N", 0.0, 0.8333, 0.2117], ["N", 1.0, 0.3333, 0.2117], ["H", 0.3333, 1.0, 0.2313], ["H", 0.1667, 0.1667, 0.2313], ["H", 0.3333, 0.5, 0.2313], ["H", 0.5, 0.8333, 0.2313], ["H", 0.6667, 0.6667, 0.2313], ["H", 0.6667, 0.1667, 0.2313], ["H", 0.8333, 0.5, 0.2313], ["H", 0.0, 0.8333, 0.2313], ["H", 1.0, 0.3333, 0.2313], ["Ba", 0.3213, 0.7819, 0.6907], ["Ba", 0.2292, 0.1128, 0.7416], ["B", 0.3718, 0.8864, 0.5857], ["O", 0.3872, 0.2195, 0.9665], ["N", 0.8594, 0.721, 0.8612], ["O", 0.4619, 0.4668, 0.5739], ["O", 0.7299, 0.0468, 0.6848], ["O", 0.0988, 0.5594, 0.8551], ["N", 0.4097, 0.3527, 0.7124], ["B", 0.1848, 0.6211, 0.8348], ["O", 0.3642, 0.8479, 0.6106], ["O", 0.3253, 0.5628, 0.6622], ["O", 0.1419, 0.6154, 0.8101], ["B", 0.105, 0.1613, 0.9534], ["O", 0.7644, 0.0934, 0.5738], ["O", 0.7581, 0.787, 0.7686], ["B", 0.9128, 0.5821, 0.9512], ["Ba", 0.7703, 0.8737, 0.6588], ["B", 0.6395, 0.9399, 0.9518], ["O", 0.1443, 0.178, 0.9283], ["O", 0.4698, 0.4958, 0.7548], ["B", 0.9625, 0.1533, 0.753], ["N", 0.0803, 0.7235, 0.6668], ["O", 0.9482, 0.2322, 0.8803], ["Ba", 0.2959, 0.0293, 0.9321], ["O", 0.1512, 0.3758, 0.5732], ["Ba", 0.7253, 0.0099, 0.8059], ["O", 0.4972, 0.3566, 0.9292], ["O", 0.4639, 0.6672, 0.9051], ["B", 0.1705, 0.6773, 0.963], ["O", 0.7751, 0.0197, 0.8607], ["O", 0.9035, 0.2261, 0.835], ["O", 0.2441, 0.8461, 0.5729], ["Ba", 0.9722, 0.7102, 0.7643], ["B", 0.366, 0.9202, 0.7455], ["O", 0.0808, 0.423, 0.6123], ["O", 0.4745, 0.4696, 0.9656], ["Ba", 0.1104, 0.817, 0.6173], ["O", 0.6333, 0.8413, 0.5734], ["O", 0.8463, 0.638, 0.9658], ["B", 0.4457, 0.4279, 0.7332], ["O", 0.9087, 0.2851, 0.6866], ["Ba", 0.6185, 0.5569, 0.7985], ["O", 0.5324, 0.0671, 0.8346], ["B", 0.8665, 0.9183, 0.7625], ["Ba", 0.235, 0.5222, 0.769], ["O", 0.347, 0.4497, 0.8832], ["Ba", 0.9304, 0.0156, 0.9006], ["N", 0.2534, 0.8907, 0.7599], ["N", 0.0795, 0.2699, 0.7496], ["Ba", 0.0589, 0.1728, 0.6113], ["B", 0.8314, 0.1631, 0.6724], ["B", 0.7106, 0.3134, 0.777], ["B", 0.6371, 0.9676, 0.5747], ["B", 0.4537, 0.3468, 0.9536], ["O", 0.5493, 0.6258, 0.6452], ["B", 0.8716, 0.1608, 0.8587], ["O", 0.7905, 0.2975, 0.9759], ["O", 0.8563, 0.1587, 0.6462], ["O", 0.6548, 0.8359, 0.9642], ["B", 0.9786, 0.7375, 0.6768], ["Ba", 0.8699, 0.4422, 0.825], ["N", 0.4747, 0.9542, 0.7301], ["B", 0.4658, 0.5749, 0.8878], ["O", 0.3348, 0.2095, 0.5747], ["O", 0.1991, 0.8152, 0.9645], ["O", 0.8668, 0.5472, 0.9265], ["B", 0.8706, 0.4762, 0.5858], ["O", 0.8438, 0.7374, 0.5723], ["N", 0.5914, 0.3265, 0.8336], ["O", 0.04, 0.0291, 0.9641], ["O", 0.6581, 0.3575, 0.6429], ["B", 0.4687, 0.6393, 0.6644], ["B", 0.5636, 0.197, 0.8329], ["B", 0.7257, 0.6601, 0.868], ["O", 0.1367, 0.9337, 0.8891], ["O", 0.2854, 0.6097, 0.7255], ["B", 0.3835, 0.3367, 0.5867], ["O", 0.9926, 0.9883, 0.5735], ["Ba", 0.5326, 0.9146, 0.8816], ["N", 0.6006, 0.6, 0.8777], ["Ba", 0.3059, 0.901, 0.808], ["O", 0.5695, 0.0013, 0.964], ["Ba", 0.6425, 0.1782, 0.6121], ["O", 0.103, 0.0744, 0.6966], ["N", 0.5074, 0.9743, 0.5736], ["O", 0.9074, 0.5624, 0.607], ["O", 0.0017, 0.9462, 0.7628], ["O", 0.8759, 0.748, 0.6855], ["N", 0.8369, 0.0317, 0.7562], ["Ba", 0.356, 0.5948, 0.6102], ["Ba", 0.1756, 0.3412, 0.8466], ["Ba", 0.4537, 0.2798, 0.8792], ["O", 0.2795, 0.6492, 0.9654], ["Ba", 0.1724, 0.386, 0.7008], ["O", 0.887, 0.8639, 0.6116], ["B", 0.9523, 0.771, 0.8389], ["O", 0.19, 0.1145, 0.8585], ["N", 0.7258, 0.3921, 0.5777], ["B", 0.4039, 0.6709, 0.8183], ["Ba", 0.7226, 0.173, 0.726], ["O", 0.1679, 0.0783, 0.6502], ["O", 0.6994, 0.9843, 0.9281], ["Ba", 0.6674, 0.6457, 0.9336], ["O", 0.6688, 0.1829, 0.7804], ["B", 0.0697, 0.425, 0.5861], ["B", 0.1325, 0.0693, 0.6735], ["Ba", 0.4558, 0.3487, 0.6603], ["Ba", 0.0382, 0.6722, 0.8906], ["O", 0.1284, 0.2803, 0.9668], ["B", 0.1428, 0.9799, 0.8645], ["O", 0.5343, 0.7337, 0.6836], ["O", 0.4842, 0.7801, 0.8029], ["Ba", 0.5694, 0.7675, 0.7324], ["O", 0.332, 0.6965, 0.8395], ["N", 0.7681, 0.4487, 0.7743], ["O", 0.0941, 0.8765, 0.844], ["O", 0.3596, 0.3452, 0.6121], ["N", 0.9866, 0.4695, 0.573], ["O", 0.5011, 0.0988, 0.9024], ["B", 0.9015, 0.8628, 0.5856], ["Ba", 0.6791, 0.5638, 0.6082], ["Ba", 0.9242, 0.4505, 0.6495], ["Ba", 0.2414, 0.4556, 0.9291], ["Ba", 0.7229, 0.2409, 0.9284], ["O", 0.9152, 0.7127, 0.8157], ["O", 0.3759, 0.5374, 0.8151], ["N", 0.0281, 0.5633, 0.9612]]}, "structure_after_r2scan": {"lattice_angstrom": [[9.567, 5.524, 0.0], [-9.567, 5.524, 0.0], [0.0, 0.0, 52.09]], "sites_fractional": [["Ga", 0.994, 0.4913, 0.5386], ["Ga", 0.1749, 0.8352, 0.5392], ["Ga", 0.0002, 0.9988, 0.5387], ["Ga", 0.1584, 0.3344, 0.5392], ["Ga", 0.3346, 0.6679, 0.5312], ["Ga", 0.3373, 0.173, 0.5394], ["Ga", 0.4965, 0.4923, 0.5392], ["Ga", 0.6641, 0.8282, 0.5383], ["Ga", 0.497, 0.0021, 0.5379], ["Ga", 0.6762, 0.3429, 0.5421], ["Ga", 0.8384, 0.6733, 0.5389], ["Ga", 0.8213, 0.1571, 0.54], ["N", 0.1641, 0.6628, 0.5262], ["N", 0.3333, 0.0051, 0.5262], ["N", 0.1668, 0.1702, 0.5277], ["N", 0.3312, 0.4975, 0.5264], ["N", 0.5011, 0.8345, 0.5245], ["N", 0.5055, 0.334, 0.5265], ["N", 0.6632, 0.662, 0.5273], ["N", 0.8313, 0.9957, 0.5265], ["N", 0.6643, 0.1696, 0.5267], ["N", 0.8378, 0.5081, 0.5261], ["N", 0.0087, 0.8365, 0.5265], ["N", 0.9899, 0.3224, 0.5258], ["Ga", 0.1637, 0.666, 0.4883], ["Ga", 0.3335, 0.0013, 0.4889], ["Ga", 0.1668, 0.167, 0.4896], ["Ga", 0.3332, 0.4975, 0.4882], ["Ga", 0.5022, 0.8356, 0.4875], ["Ga", 0.5019, 0.3329, 0.4894], ["Ga", 0.6662, 0.6658, 0.4893], ["Ga", 0.8335, 0.0005, 0.4891], ["Ga", 0.6673, 0.1686, 0.4895], ["Ga", 0.833, 0.5006, 0.4892], ["Ga", 0.0011, 0.8336, 0.4891], ["Ga", 0.9979, 0.3311, 0.4889], ["N", 0.0, 0.5, 0.4765], ["N", 0.1667, 0.8333, 0.4765], ["N", 0.0, 0.0, 0.4765], ["N", 0.1667, 0.3333, 0.4765], ["N", 0.3333, 0.6667, 0.4765], ["N", 0.3333, 0.1667, 0.4765], ["N", 0.5, 0.5, 0.4765], ["N", 0.6667, 0.8333, 0.4765], ["N", 0.5, 0.0, 0.4765], ["N", 0.6667, 0.3333, 0.4765], ["N", 0.8333, 0.6667, 0.4765], ["N", 0.8333, 0.1667, 0.4765], ["Ga", 0.0, 0.5, 0.4389], ["Ga", 0.1667, 0.8333, 0.4389], ["Ga", 0.0, 0.0, 0.4389], ["Ga", 0.1667, 0.3333, 0.4389], ["Ga", 0.3333, 0.6667, 0.4389], ["Ga", 0.3333, 0.1667, 0.4389], ["Ga", 0.5, 0.5, 0.4389], ["Ga", 0.6667, 0.8333, 0.4389], ["Ga", 0.5, 0.0, 0.4389], ["Ga", 0.6667, 0.3333, 0.4389], ["Ga", 0.8333, 0.6667, 0.4389], ["Ga", 0.8333, 0.1667, 0.4389], ["N", 0.1667, 0.6667, 0.4266], ["N", 0.3333, 1.0, 0.4266], ["N", 0.1667, 0.1667, 0.4266], ["N", 0.3333, 0.5, 0.4266], ["N", 0.5, 0.8333, 0.4266], ["N", 0.5, 0.3333, 0.4266], ["N", 0.6667, 0.6667, 0.4266], ["N", 0.8333, 1.0, 0.4266], ["N", 0.6667, 0.1667, 0.4266], ["N", 0.8333, 0.5, 0.4266], ["N", 0.0, 0.8333, 0.4266], ["N", 1.0, 0.3333, 0.4266], ["Ga", 0.1667, 0.6667, 0.3891], ["Ga", 0.3333, 1.0, 0.3891], ["Ga", 0.1667, 0.1667, 0.3891], ["Ga", 0.3333, 0.5, 0.3891], ["Ga", 0.5, 0.8333, 0.3891], ["Ga", 0.5, 0.3333, 0.3891], ["Ga", 0.6667, 0.6667, 0.3891], ["Ga", 0.8333, 1.0, 0.3891], ["Ga", 0.6667, 0.1667, 0.3891], ["Ga", 0.8333, 0.5, 0.3891], ["Ga", 0.0, 0.8333, 0.3891], ["Ga", 1.0, 0.3333, 0.3891], ["N", 0.0, 0.5, 0.3768], ["N", 0.1667, 0.8333, 0.3768], ["N", 0.0, 0.0, 0.3768], ["N", 0.1667, 0.3333, 0.3768], ["N", 0.3333, 0.6667, 0.3768], ["N", 0.3333, 0.1667, 0.3768], ["N", 0.5, 0.5, 0.3768], ["N", 0.6667, 0.8333, 0.3768], ["N", 0.5, 0.0, 0.3768], ["N", 0.6667, 0.3333, 0.3768], ["N", 0.8333, 0.6667, 0.3768], ["N", 0.8333, 0.1667, 0.3768], ["Ga", 0.0, 0.5, 0.3392], ["Ga", 0.1667, 0.8333, 0.3392], ["Ga", 0.0, 0.0, 0.3392], ["Ga", 0.1667, 0.3333, 0.3392], ["Ga", 0.3333, 0.6667, 0.3392], ["Ga", 0.3333, 0.1667, 0.3392], ["Ga", 0.5, 0.5, 0.3392], ["Ga", 0.6667, 0.8333, 0.3392], ["Ga", 0.5, 0.0, 0.3392], ["Ga", 0.6667, 0.3333, 0.3392], ["Ga", 0.8333, 0.6667, 0.3392], ["Ga", 0.8333, 0.1667, 0.3392], ["N", 0.1667, 0.6667, 0.3269], ["N", 0.3333, 1.0, 0.3269], ["N", 0.1667, 0.1667, 0.3269], ["N", 0.3333, 0.5, 0.3269], ["N", 0.5, 0.8333, 0.3269], ["N", 0.5, 0.3333, 0.3269], ["N", 0.6667, 0.6667, 0.3269], ["N", 0.8333, 1.0, 0.3269], ["N", 0.6667, 0.1667, 0.3269], ["N", 0.8333, 0.5, 0.3269], ["N", 0.0, 0.8333, 0.3269], ["N", 1.0, 0.3333, 0.3269], ["H", 0.3333, 1.0, 0.3073], ["H", 0.1667, 0.1667, 0.3073], ["H", 0.3333, 0.5, 0.3073], ["H", 0.5, 0.8333, 0.3073], ["H", 0.6667, 0.6667, 0.3073], ["H", 0.6667, 0.1667, 0.3073], ["H", 0.8333, 0.5, 0.3073], ["H", 0.0, 0.8333, 0.3073], ["H", 1.0, 0.3333, 0.3073], ["Ga", 0.9933, 0.4974, 0.9971], ["Ga", 0.1678, 0.8341, 0.0005], ["Ga", 0.0039, 0.0088, 0.999], ["Ga", 0.1634, 0.3302, 0.0006], ["Ga", 0.3257, 0.6628, 0.9999], ["Ga", 0.3428, 0.1741, 0.0005], ["Ga", 0.499, 0.4959, 0.0009], ["Ga", 0.6645, 0.8362, 0.9996], ["Ga", 0.5024, 0.9939, 0.9994], ["Ga", 0.6799, 0.327, 0.0019], ["Ga", 0.836, 0.665, 0.0003], ["Ga", 0.8253, 0.1828, 0.9999], ["N", 0.1624, 0.6657, 0.0131], ["N", 0.3367, 0.0019, 0.0108], ["N", 0.1732, 0.1689, 0.0128], ["N", 0.3317, 0.4984, 0.0117], ["N", 0.4945, 0.8259, 0.0124], ["N", 0.5119, 0.3361, 0.0127], ["N", 0.6679, 0.6689, 0.0109], ["N", 0.8338, 0.0093, 0.01], ["N", 0.6551, 0.154, 0.0156], ["N", 0.8358, 0.502, 0.0134], ["N", 0.0007, 0.8387, 0.011], ["N", 0.001, 0.3377, 0.0121], ["Ga", 0.1654, 0.6657, 0.0497], ["Ga", 0.3347, 0.0004, 0.0492], ["Ga", 0.1676, 0.167, 0.0499], ["Ga", 0.3326, 0.5002, 0.0496], ["Ga", 0.4987, 0.8325, 0.0496], ["Ga", 0.5022, 0.3336, 0.05], ["Ga", 0.6671, 0.6672, 0.0493], ["Ga", 0.8335, 0.0022, 0.0487], ["Ga", 0.6651, 0.1648, 0.0514], ["Ga", 0.8347, 0.5004, 0.0501], ["Ga", 0.0004, 0.8343, 0.0493], ["Ga", 0.0001, 0.3349, 0.0495], ["N", 0.0, 0.5, 0.0621], ["N", 0.1667, 0.8333, 0.0621], ["N", 0.0, 0.0, 0.0621], ["N", 0.1667, 0.3333, 0.0621], ["N", 0.3333, 0.6667, 0.0621], ["N", 0.3333, 0.1667, 0.0621], ["N", 0.5, 0.5, 0.0621], ["N", 0.6667, 0.8333, 0.0621], ["N", 0.5, 0.0, 0.0621], ["N", 0.6667, 0.3333, 0.0621], ["N", 0.8333, 0.6667, 0.0621], ["N", 0.8333, 0.1667, 0.0621], ["Ga", 0.0, 0.5, 0.0997], ["Ga", 0.1667, 0.8333, 0.0997], ["Ga", 0.0, 0.0, 0.0997], ["Ga", 0.1667, 0.3333, 0.0997], ["Ga", 0.3333, 0.6667, 0.0997], ["Ga", 0.3333, 0.1667, 0.0997], ["Ga", 0.5, 0.5, 0.0997], ["Ga", 0.6667, 0.8333, 0.0997], ["Ga", 0.5, 0.0, 0.0997], ["Ga", 0.6667, 0.3333, 0.0997], ["Ga", 0.8333, 0.6667, 0.0997], ["Ga", 0.8333, 0.1667, 0.0997], ["N", 0.1667, 0.6667, 0.112], ["N", 0.3333, 1.0, 0.112], ["N", 0.1667, 0.1667, 0.112], ["N", 0.3333, 0.5, 0.112], ["N", 0.5, 0.8333, 0.112], ["N", 0.5, 0.3333, 0.112], ["N", 0.6667, 0.6667, 0.112], ["N", 0.8333, 1.0, 0.112], ["N", 0.6667, 0.1667, 0.112], ["N", 0.8333, 0.5, 0.112], ["N", 0.0, 0.8333, 0.112], ["N", 1.0, 0.3333, 0.112], ["Ga", 0.1667, 0.6667, 0.1496], ["Ga", 0.3333, 1.0, 0.1496], ["Ga", 0.1667, 0.1667, 0.1496], ["Ga", 0.3333, 0.5, 0.1496], ["Ga", 0.5, 0.8333, 0.1496], ["Ga", 0.5, 0.3333, 0.1496], ["Ga", 0.6667, 0.6667, 0.1496], ["Ga", 0.8333, 1.0, 0.1496], ["Ga", 0.6667, 0.1667, 0.1496], ["Ga", 0.8333, 0.5, 0.1496], ["Ga", 0.0, 0.8333, 0.1496], ["Ga", 1.0, 0.3333, 0.1496], ["N", 0.0, 0.5, 0.1619], ["N", 0.1667, 0.8333, 0.1619], ["N", 0.0, 0.0, 0.1619], ["N", 0.1667, 0.3333, 0.1619], ["N", 0.3333, 0.6667, 0.1619], ["N", 0.3333, 0.1667, 0.1619], ["N", 0.5, 0.5, 0.1619], ["N", 0.6667, 0.8333, 0.1619], ["N", 0.5, 0.0, 0.1619], ["N", 0.6667, 0.3333, 0.1619], ["N", 0.8333, 0.6667, 0.1619], ["N", 0.8333, 0.1667, 0.1619], ["Ga", 0.0, 0.5, 0.1994], ["Ga", 0.1667, 0.8333, 0.1994], ["Ga", 0.0, 0.0, 0.1994], ["Ga", 0.1667, 0.3333, 0.1994], ["Ga", 0.3333, 0.6667, 0.1994], ["Ga", 0.3333, 0.1667, 0.1994], ["Ga", 0.5, 0.5, 0.1994], ["Ga", 0.6667, 0.8333, 0.1994], ["Ga", 0.5, 0.0, 0.1994], ["Ga", 0.6667, 0.3333, 0.1994], ["Ga", 0.8333, 0.6667, 0.1994], ["Ga", 0.8333, 0.1667, 0.1994], ["N", 0.1667, 0.6667, 0.2117], ["N", 0.3333, 1.0, 0.2117], ["N", 0.1667, 0.1667, 0.2117], ["N", 0.3333, 0.5, 0.2117], ["N", 0.5, 0.8333, 0.2117], ["N", 0.5, 0.3333, 0.2117], ["N", 0.6667, 0.6667, 0.2117], ["N", 0.8333, 1.0, 0.2117], ["N", 0.6667, 0.1667, 0.2117], ["N", 0.8333, 0.5, 0.2117], ["N", 0.0, 0.8333, 0.2117], ["N", 1.0, 0.3333, 0.2117], ["H", 0.3333, 1.0, 0.2313], ["H", 0.1667, 0.1667, 0.2313], ["H", 0.3333, 0.5, 0.2313], ["H", 0.5, 0.8333, 0.2313], ["H", 0.6667, 0.6667, 0.2313], ["H", 0.6667, 0.1667, 0.2313], ["H", 0.8333, 0.5, 0.2313], ["H", 0.0, 0.8333, 0.2313], ["H", 1.0, 0.3333, 0.2313], ["Ba", 0.299, 0.7634, 0.6923], ["Ba", 0.2424, 0.1149, 0.7448], ["B", 0.3537, 0.865, 0.5852], ["O", 0.3832, 0.2093, 0.9654], ["N", 0.8151, 0.7036, 0.85], ["O", 0.4557, 0.4578, 0.5742], ["O", 0.7684, 0.0208, 0.6948], ["O", 0.1146, 0.5827, 0.8641], ["N", 0.4207, 0.3555, 0.7161], ["B", 0.1948, 0.6207, 0.8428], ["O", 0.3455, 0.8167, 0.6095], ["O", 0.3208, 0.5444, 0.6626], ["O", 0.1434, 0.5904, 0.8183], ["B", 0.0972, 0.1741, 0.9527], ["O", 0.7462, 0.0883, 0.5739], ["O", 0.7544, 0.817, 0.7706], ["B", 0.9004, 0.5742, 0.9516], ["Ba", 0.7821, 0.8523, 0.6637], ["B", 0.6222, 0.9377, 0.952], ["O", 0.1243, 0.1857, 0.9271], ["O", 0.4905, 0.5247, 0.7553], ["B", 0.9887, 0.1847, 0.7599], ["N", 0.0367, 0.6818, 0.6688], ["O", 0.9427, 0.246, 0.8796], ["Ba", 0.2428, 0.0143, 0.9302], ["O", 0.1437, 0.3629, 0.574], ["Ba", 0.6893, 0.0164, 0.8065], ["O", 0.4952, 0.3512, 0.9288], ["O", 0.4377, 0.6525, 0.9062], ["B", 0.1628, 0.678, 0.9629], ["O", 0.7475, 0.0379, 0.8624], ["O", 0.8868, 0.2337, 0.8348], ["O", 0.2274, 0.8368, 0.5732], ["Ba", 0.9393, 0.7117, 0.7528], ["B", 0.3504, 0.8979, 0.7456], ["O", 0.0636, 0.3972, 0.6131], ["O", 0.4732, 0.461, 0.9659], ["Ba", 0.0923, 0.7784, 0.6198], ["O", 0.6308, 0.8359, 0.5734], ["O", 0.8364, 0.6363, 0.9653], ["B", 0.4602, 0.4414, 0.7357], ["O", 0.9031, 0.2698, 0.692], ["Ba", 0.6299, 0.5811, 0.7999], ["O", 0.4851, 0.0585, 0.8323], ["B", 0.8702, 0.9455, 0.7653], ["Ba", 0.2551, 0.555, 0.7702], ["O", 0.3323, 0.4444, 0.8813], ["Ba", 0.8975, 0.0244, 0.9016], ["N", 0.2287, 0.8522, 0.7583], ["N", 0.1141, 0.2888, 0.7548], ["Ba", 0.0552, 0.1529, 0.6146], ["B", 0.8543, 0.139, 0.6807], ["B", 0.6888, 0.3215, 0.7763], ["B", 0.6249, 0.9575, 0.5751], ["B", 0.4491, 0.3396, 0.9532], ["O", 0.548, 0.61, 0.6471], ["B", 0.8553, 0.1745, 0.8591], ["O", 0.785, 0.2942, 0.9757], ["O", 0.8906, 0.1304, 0.6552], ["O", 0.6489, 0.84, 0.9642], ["B", 0.9572, 0.7048, 0.6846], ["Ba", 0.8668, 0.4511, 0.8222], ["N", 0.4649, 0.9429, 0.731], ["B", 0.4466, 0.5694, 0.8876], ["O", 0.3509, 0.2015, 0.5747], ["O", 0.1915, 0.8163, 0.9648], ["O", 0.8465, 0.5263, 0.9277], ["B", 0.8584, 0.4585, 0.5864], ["O", 0.8488, 0.7286, 0.573], ["N", 0.5914, 0.3289, 0.8348], ["O", 0.0356, 0.042, 0.9639], ["O", 0.64, 0.3352, 0.6441], ["B", 0.4635, 0.6325, 0.6643], ["B", 0.5404, 0.1939, 0.8322], ["B", 0.6975, 0.6576, 0.8631], ["O", 0.0598, 0.9089, 0.8902], ["O", 0.289, 0.601, 0.7239], ["B", 0.3869, 0.3264, 0.5869], ["O", 0.9848, 0.9821, 0.574], ["Ba", 0.5005, 0.9015, 0.8818], ["N", 0.5883, 0.6082, 0.8783], ["Ba", 0.252, 0.8684, 0.8081], ["O", 0.5554, 0.9993, 0.9649], ["Ba", 0.5834, 0.1746, 0.6079], ["O", 0.1552, 0.0703, 0.6951], ["N", 0.4897, 0.9541, 0.5733], ["O", 0.8892, 0.5311, 0.6093], ["O", 0.9978, 0.957, 0.7605], ["O", 0.8792, 0.731, 0.6994], ["N", 0.8567, 0.0725, 0.764], ["Ba", 0.3421, 0.5696, 0.6117], ["Ba", 0.1598, 0.3338, 0.8437], ["Ba", 0.4328, 0.2732, 0.8781], ["O", 0.2713, 0.6485, 0.9651], ["Ba", 0.1736, 0.3696, 0.7044], ["O", 0.89, 0.8524, 0.6123], ["B", 0.9381, 0.7711, 0.8337], ["O", 0.1616, 0.1081, 0.862], ["N", 0.7159, 0.3869, 0.5768], ["B", 0.3996, 0.6679, 0.8213], ["Ba", 0.7167, 0.166, 0.73], ["O", 0.1695, 0.0327, 0.6478], ["O", 0.6693, 0.9784, 0.9276], ["Ba", 0.6441, 0.6407, 0.9332], ["O", 0.6285, 0.1875, 0.7786], ["B", 0.0569, 0.4058, 0.587], ["B", 0.158, 0.0438, 0.6718], ["Ba", 0.4524, 0.3442, 0.6649], ["Ba", 0.9632, 0.6477, 0.8871], ["O", 0.1306, 0.2959, 0.9659], ["B", 0.0976, 0.9697, 0.8662], ["O", 0.5257, 0.7436, 0.6806], ["O", 0.4587, 0.7744, 0.8043], ["Ba", 0.5794, 0.7774, 0.7298], ["O", 0.3424, 0.6922, 0.8449], ["N", 0.7643, 0.4576, 0.7743], ["O", 0.0657, 0.8773, 0.8446], ["O", 0.3632, 0.3297, 0.6124], ["N", 0.9766, 0.4545, 0.5736], ["O", 0.4462, 0.0736, 0.902], ["B", 0.9029, 0.8545, 0.5862], ["Ba", 0.6757, 0.5593, 0.6095], ["Ba", 0.8984, 0.406, 0.6517], ["Ba", 0.1882, 0.4542, 0.9228], ["Ba", 0.6624, 0.2249, 0.9308], ["O", 0.9431, 0.725, 0.8102], ["O", 0.3833, 0.5393, 0.8176], ["N", 0.0207, 0.5636, 0.9614]]}, "definitions": "The barrier for holes is the channel's valence edge less the insulator's, and that for electrons is the insulator's conduction edge less the channel's. By our own rule, the glass's valence edge passes over one filled level for every 20 anions, which in oxides usually puts it 0.2 to 0.7 eV under the highest, and with nitrogen can put it further. Its conduction edge passes over up to as many empty levels that are spread over fewer than ten atoms.", "run_times": ["r²SCAN and HSE06 on the channel's crystal (4 atoms): 11 s on 16 vCPUs (Intel Xeon).", "melt, quench and vibrations of the glass with PET-MAD, 6 runs (111 atoms): 1,633 to 2,477 s each on 4 vCPUs (AMD EPYC).", "r²SCAN relaxation of the glass in the DFT code, 6 runs (111 atoms): 252 to 804 s each on 16 vCPUs (AMD EPYC, Intel Xeon).", "levels of the glass in the DFT code, once with HSE06 and twice with dielectric-dependent PBE0, 6 runs (111 atoms): 382 to 798 s each on 16 vCPUs (Intel Xeon).", "melt and quench of the insulator on the channel with PET-MAD, 10 runs (296 atoms): 1,240 to 1,896 s each on 16 vCPUs (AMD EPYC).", "r²SCAN relaxation of the stack in the DFT code, 10 runs (386 atoms): 571 to 1,729 s each on 16 vCPUs (AMD EPYC, Intel Xeon)."]}